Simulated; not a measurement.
{"formula": "AuRh2Se4", "space_group": "Fd-3m", "property": "optical response and colour of a metal", "method": {"name": "r²SCAN", "program": "dft", "known_error": "In our tests on 21 metals, its reflectance near 633 nm missed the measured one by 4 percentage points in the median, but by 19 to 28 in copper, TiN and AuAl₂, and in an earlier test by 38 in VN."}, "notes": ["The spectrum is that of independent particles, without local fields or spin–orbit coupling. The free electrons' damping isn't calculated, but taken as 0.1 eV. The transitions between bands are smeared by 0.1 eV, and their lifetimes, which would smooth peaks and dips, are left out.", "A reflectance is a flat surface's at normal incidence, and the colour is that of its mirror reflection in daylight. They and ε are means over polarisations. The film is free-standing and has that mean ε, and the sunlight is AM1.5G. The sphere is far smaller than the wavelength, and a value for a range is a mean over photon energy. The dip is the lowest clear local minimum from 390 to 750 nm, and its place is only rough.", "The lowest plasmon is taken as the first energy at which ε₁ rises through zero with an ε₂ under 2, or under 5 if that zero is sharp. The strongest peak of energy loss can lie far higher."], "structure": {"origin_choice": 2, "cell": {"a": 10.532}, "sites": [["Au", "8a", 0.125, 0.125, 0.125], ["Rh", "16d", 0.5, 0.5, 0.5], ["Se", "32e", 0.2644, 0.2644, 0.2644]], "relaxed_in": "r²SCAN", "starting_structure": "a guess, made by putting other elements into another crystal's structure, and relaxing or resizing it with learned potentials"}, "values": {"unscreened_plasma_energy_of_free_electrons_eV": 2.22, "lowest_plasmon_eV": 5.81, "interband_onset_eV": null, "reflectance_percent": {"450 nm": 49, "550 nm": 45, "633 nm": 41, "650 nm": 41}, "permittivity_at_633_nm": {"ε1": 9.2, "ε2": 13}, "dip_in_reflectance": {"wavelength_nm": 650, "reflectance_percent": 41}, "interband_ε2": {"0.5 eV": 34, "0.75 eV": 10, "1 eV": 7.6, "1.25 eV": 12, "1.5 eV": 18, "2 eV": 14, "3 eV": 12, "5 eV": 6.2}, "colour_CIELAB": {"L*": 73, "a*": -2, "b*": -4, "C*": 4}, "sunlight_absorbed_by_an_opaque_piece_percent": 55, "daylight_through_a_10_nm_film_percent": 28, "absorption_of_a_small_sphere_in_water_um2_per_um3": {"400 to 700 nm": 14, "700 to 1350 nm": 4.2}, "mean_interband_ε2_from_800_to_2500_nm": 14}, "ground_state": {"method": "r²SCAN", "program": "dft", "energy_above_hull_meV_per_atom": 33, "magnetic_order": "none"}, "notes_on_the_results": {"notes": ["The mean ε₁ first rises through zero at 0.39 eV, but with an ε₂ of 35 that is too damped to count as a plasmon. The lowest zero that is sharp, or has little loss, is the plasmon at 5.81 eV.", "Up to 8 eV, the mean ε₂ of the transitions between bands has local peaks of 20 at 1.6 eV, 18 at 2.7 eV and 5.2 at 6.7 eV. It is already over 1 at 0.3 eV, the lowest energy that is looked at, so no onset is given. A clear window, in which it stays under 1 just above the plasmon, is looked for only where the plasmon lies under 5 eV.", "Between 0.5 and 5 eV, a small sphere of it in water absorbs with its most prominent peak at 0.76 eV, where its cross-section for each volume is 6.9 μm² per μm³ and ε is 0.11 + 11i. By 5 eV that cross-section has risen further, to 63. The sphere's plasmon needs ε₁ near −3.5 and a small ε₂."]}, "run_times": {"this_property": ["r²SCAN single point with independent-particle optics (14 atoms, 6×6×6 k-mesh, 222 bands, k·p interpolation between the k-points): 72 s on 4 vCPUs (AMD EPYC)."]}}